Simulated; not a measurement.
{"material": "amorphous Ti₀.₆Si₀.₄O₂ on InGaAs₂", "family": "amorphous insulators on silicon, germanium and other cubic channels", "design": {"channel": "InGaAs2", "host": "Ti", "guest": "Si", "share": 0.4, "nitrogen": 0}, "what": "one cell of amorphous Ti₀.₆Si₀.₄O₂", "formula": "Ti21O70Si14", "method": "Quenched from the melt with the learned potential PET-MAD, which also gave the vibrations, and relaxed with its cell in r²SCAN (our DFT code). The gap with vibrations is from one snapshot, so its difference from the gap at rest is noisy. A gap is at Γ. It passes over one filled level for every 20 anions, and up to as many empty ones that are spread over fewer than ten atoms. The optical permittivity is from r²SCAN in VASP.", "check_against_measurements": {"summary": "This method failed its check, against internal photoemission from one group on 12 channels and photoemission from seven groups on silicon. Between channels, a change in the insulator's conduction edge over the channel's valence edge was 0.68 eV off (root mean square), where 0.5 was allowed and predicting no change gives 0.70. A change of insulator was 0.69 eV off for electrons, against 0.64, and 0.87 for holes, against 0.92. Without silica, both were about twice as far off as predicting no change. Against internal photoemission, the conduction edges of insulators other than silica lay 0.5 eV too low on silicon, on average, and 0.5 eV too high on germanium. Barriers for holes were 0.7 eV too high on average, and Al₂O₃'s and HfO₂'s on silicon 0.9 to 2.3 eV too high. Nine of the alloy channels weren't compared, SiGe among them. The channel's gap, which the barrier for electrons subtracts, is unchecked, as are the density, the permittivity and the bonds.", "properties": {}}, "caveats": ["By our own rule, a cell is partly crystallised if its cations' strongest Bragg peak is over half a perfect crystal's. Glassy ones have 0.15 to 0.4 of it, and some lie between.", "The hybrid's gaps of these glasses can miss those of real films by about 2 eV either way. Silica's is 9.9 eV against a measured 8.9 (Afanas'ev and Stesmans, 2000)."], "quench_ps": 13.8, "partly_crystallised": false, "density_g_cm3": 2.5, "optical_permittivity_zz": 3.046, "gap_ev": {"r2scan": 3.782, "hse06": 5.032, "dielectric_dependent_pbe0": 6.604, "dielectric_dependent_pbe0_with_vibrations": 6.548}, "cations": {"Si": {"anions_around": 4.0, "median_bond_angstrom": 1.622}, "Ti": {"anions_around": 4.524, "median_bond_angstrom": 1.824}}, "largest_force_left_ev_angstrom": 0.016, "structure_from_learned_potential": {"lattice_angstrom": [[11.837, 0.0, 0.0], [0.0, 11.837, 0.0], [0.0, 0.0, 11.837]], "sites_fractional": [["Ti", 0.7247, 0.1537, 0.5455], ["O", 0.7134, 0.4494, 0.2323], ["Ti", 0.255, 0.2549, 0.6091], ["Ti", 0.2339, 0.4932, 0.883], ["Si", 0.6174, 0.5213, 0.2964], ["O", 0.2725, 0.4023, 0.5713], ["O", 0.1224, 0.6231, 0.2149], ["Ti", 0.3358, 0.9914, 0.6399], ["Ti", 0.5586, 0.2851, 0.7133], ["O", 0.5568, 0.6846, 0.629], ["Ti", 0.0739, 0.9217, 0.6464], ["O", 0.1959, 0.0167, 0.722], ["O", 0.5027, 0.4531, 0.2672], ["O", 0.6429, 0.8676, 0.8016], ["O", 0.8605, 0.9538, 0.004], ["O", 0.6084, 0.6506, 0.2501], ["O", 0.9877, 0.0388, 0.7377], ["Si", 0.3748, 0.2459, 0.8863], ["O", 0.2983, 0.8964, 0.9627], ["O", 0.4173, 0.9612, 0.7777], ["O", 0.3499, 0.1328, 0.5825], ["Ti", 0.9167, 0.3633, 0.9596], ["O", 0.9424, 0.8478, 0.6205], ["Si", 0.8043, 0.8318, 0.0358], ["Si", 0.3713, 0.9929, 0.9019], ["O", 0.1387, 0.21, 0.5216], ["Ti", 0.8951, 0.7818, 0.4928], ["O", 0.403, 0.2893, 0.761], ["O", 0.3011, 0.4927, 0.1855], ["O", 0.8828, 0.8968, 0.3925], ["O", 0.3589, 0.6909, 0.6893], ["O", 0.3424, 0.5285, 0.4031], ["O", 0.8374, 0.4573, 0.8647], ["O", 0.6657, 0.8437, 0.038], ["Si", 0.1068, 0.1078, 0.435], ["O", 0.1189, 0.1525, 0.9578], ["O", 0.4786, 0.7683, 0.4171], ["Ti", 0.3991, 0.8046, 0.0463], ["Si", 0.2294, 0.5978, 0.1346], ["O", 0.7715, 0.1544, 0.4006], ["O", 0.2066, 0.6203, 0.554], ["O", 0.5706, 0.1351, 0.7586], ["Si", 0.2198, 0.6749, 0.6793], ["Si", 0.8878, 0.138, 0.754], ["O", 0.9715, 0.2309, 0.8102], ["Ti", 0.2884, 0.1952, 0.2485], ["O", 0.8058, 0.7348, 0.9391], ["O", 0.4795, 0.2436, 0.9737], ["Si", 0.8447, 0.4177, 0.2178], ["O", 0.6143, 0.2584, 0.5728], ["O", 0.0946, 0.9917, 0.509], ["O", 0.6646, 0.8971, 0.3007], ["O", 0.6928, 0.017, 0.6037], ["Ti", 0.1083, 0.1371, 0.8056], ["Ti", 0.5163, 0.1263, 0.0672], ["O", 0.6663, 0.1186, 0.0717], ["O", 0.8434, 0.186, 0.6351], ["O", 0.1768, 0.579, 0.7697], ["O", 0.075, 0.3725, 0.9714], ["O", 0.1941, 0.2509, 0.1392], ["Ti", 0.4838, 0.5856, 0.7536], ["O", 0.3189, 0.1197, 0.8899], ["O", 0.8488, 0.81, 0.1644], ["O", 0.3765, 0.5254, 0.8587], ["Ti", 0.7999, 0.0952, 0.9978], ["Si", 0.7227, 0.4832, 0.7948], ["O", 0.658, 0.3606, 0.8003], ["O", 0.8493, 0.0658, 0.2152], ["O", 0.512, 0.4693, 0.6749], ["O", 0.2089, 0.1025, 0.3419], ["O", 0.498, 0.9263, 0.5996], ["Ti", 0.0403, 0.5769, 0.3365], ["O", 0.191, 0.5629, 0.0081], ["Si", 0.2371, 0.5049, 0.4886], ["Si", 0.1597, 0.272, 0.01], ["O", 0.7642, 0.7051, 0.511], ["Si", 0.8726, 0.1651, 0.3087], ["O", 0.8707, 0.2886, 0.2534], ["Ti", 0.4413, 0.7871, 0.5621], ["O", 0.9155, 0.5023, 0.2979], ["O", 0.1472, 0.7896, 0.6912], ["O", 0.8827, 0.4369, 0.0884], ["Ti", 0.8101, 0.9209, 0.2648], ["O", 0.274, 0.3262, 0.9423], ["O", 0.4161, 0.1372, 0.1862], ["Ti", 0.592, 0.9862, 0.7166], ["O", 0.492, 0.7357, 0.9455], ["O", 0.4654, 0.8511, 0.1772], ["O", 0.8761, 0.2255, 0.0135], ["O", 0.4799, 0.0013, 0.9869], ["O", 0.1273, 0.4758, 0.4118], ["O", 0.7896, 0.1, 0.8409], ["O", 0.7513, 0.5177, 0.6645], ["Si", 0.3707, 0.4498, 0.2945], ["O", 0.9926, 0.1412, 0.3694], ["O", 0.3049, 0.8706, 0.5546], ["Ti", 0.5548, 0.7917, 0.2838], ["O", 0.308, 0.7066, 0.117], ["O", 0.333, 0.3203, 0.3224], ["O", 0.1829, 0.2538, 0.7446], ["Ti", 0.6474, 0.757, 0.9071], ["O", 0.636, 0.5223, 0.4323], ["O", 0.6351, 0.588, 0.8374], ["Ti", 0.6702, 0.5975, 0.5611], ["O", 0.9986, 0.6888, 0.4299]]}, "structure_after_r2scan": {"lattice_angstrom": [[12.266, 0.524, 0.207], [0.524, 11.344, 0.092], [0.207, 0.092, 12.049]], "sites_fractional": [["Ti", 0.7324, 0.1655, 0.5577], ["O", 0.7159, 0.4359, 0.2617], ["Ti", 0.2248, 0.2618, 0.5949], ["Ti", 0.2813, 0.49, 0.8661], ["Si", 0.6113, 0.5167, 0.3086], ["O", 0.2654, 0.4049, 0.5532], ["O", 0.1253, 0.5994, 0.1918], ["Ti", 0.3338, 0.0032, 0.6514], ["Ti", 0.5501, 0.303, 0.7223], ["O", 0.5722, 0.697, 0.6277], ["Ti", 0.0745, 0.921, 0.6463], ["O", 0.1929, 0.0243, 0.7187], ["O", 0.5058, 0.4477, 0.2792], ["O", 0.642, 0.8696, 0.8056], ["O", 0.8532, 0.9404, 0.0111], ["O", 0.6037, 0.6472, 0.2491], ["O", 0.9904, 0.041, 0.7394], ["Si", 0.3712, 0.2496, 0.8996], ["O", 0.3062, 0.9064, 0.97], ["O", 0.4169, 0.9412, 0.7761], ["O", 0.3402, 0.1514, 0.591], ["Ti", 0.9059, 0.3573, 0.9713], ["O", 0.9592, 0.8405, 0.6113], ["Si", 0.7966, 0.8192, 0.046], ["Si", 0.382, 0.9892, 0.8986], ["O", 0.1201, 0.2128, 0.509], ["Ti", 0.9004, 0.7804, 0.4909], ["O", 0.3976, 0.3354, 0.7968], ["O", 0.3212, 0.4778, 0.1653], ["O", 0.8444, 0.9009, 0.4065], ["O", 0.3716, 0.6938, 0.6687], ["O", 0.3262, 0.5318, 0.379], ["O", 0.8287, 0.4472, 0.8653], ["O", 0.6624, 0.8457, 0.0464], ["Si", 0.1078, 0.1, 0.4291], ["O", 0.13, 0.1484, 0.9496], ["O", 0.4856, 0.7802, 0.4133], ["Ti", 0.3937, 0.7972, 0.0518], ["Si", 0.236, 0.5816, 0.1146], ["O", 0.7856, 0.1703, 0.4155], ["O", 0.2125, 0.6356, 0.542], ["O", 0.5461, 0.1403, 0.7616], ["Si", 0.2391, 0.675, 0.6662], ["Si", 0.887, 0.1444, 0.762], ["O", 0.9626, 0.2354, 0.8209], ["Ti", 0.2922, 0.1812, 0.2472], ["O", 0.8002, 0.7199, 0.9503], ["O", 0.4617, 0.24, 0.9935], ["Si", 0.8424, 0.4169, 0.2225], ["O", 0.6158, 0.2717, 0.587], ["O", 0.1033, 0.9844, 0.5106], ["O", 0.6474, 0.9099, 0.2873], ["O", 0.7001, 0.0239, 0.6142], ["Ti", 0.1046, 0.1463, 0.8025], ["Ti", 0.5156, 0.1105, 0.0715], ["O", 0.6609, 0.1156, 0.0724], ["O", 0.8419, 0.1977, 0.6463], ["O", 0.2154, 0.5659, 0.7511], ["O", 0.0521, 0.3628, 0.0038], ["O", 0.1986, 0.2324, 0.1379], ["Ti", 0.4949, 0.6041, 0.7505], ["O", 0.3307, 0.1231, 0.8718], ["O", 0.8361, 0.7957, 0.1736], ["O", 0.4011, 0.5629, 0.8668], ["Ti", 0.7924, 0.0913, 0.9976], ["Si", 0.7207, 0.4738, 0.7952], ["O", 0.6529, 0.3545, 0.808], ["O", 0.8394, 0.0616, 0.2286], ["O", 0.5129, 0.4752, 0.6793], ["O", 0.2143, 0.0929, 0.3439], ["O", 0.5059, 0.9418, 0.5948], ["Ti", 0.0362, 0.578, 0.3127], ["O", 0.209, 0.5502, 0.9884], ["Si", 0.23, 0.5152, 0.4718], ["Si", 0.1541, 0.2666, 0.0162], ["O", 0.7879, 0.6875, 0.5157], ["Si", 0.8775, 0.1584, 0.3153], ["O", 0.8882, 0.2834, 0.2537], ["Ti", 0.455, 0.8017, 0.557], ["O", 0.9152, 0.5062, 0.2853], ["O", 0.1617, 0.7925, 0.6971], ["O", 0.8512, 0.4398, 0.0904], ["Ti", 0.7931, 0.917, 0.2698], ["O", 0.2589, 0.3258, 0.9485], ["O", 0.4176, 0.1079, 0.1903], ["Ti", 0.5898, 0.9905, 0.7123], ["O", 0.5017, 0.7399, 0.957], ["O", 0.45, 0.8498, 0.1775], ["O", 0.8693, 0.214, 0.0223], ["O", 0.4877, 0.999, 0.9743], ["O", 0.1199, 0.4896, 0.4091], ["O", 0.7907, 0.1032, 0.8442], ["O", 0.7471, 0.4978, 0.6633], ["Si", 0.3752, 0.4414, 0.2833], ["O", 0.997, 0.1152, 0.3613], ["O", 0.318, 0.8886, 0.5572], ["Ti", 0.55, 0.7991, 0.2758], ["O", 0.2991, 0.6999, 0.1089], ["O", 0.3395, 0.3092, 0.3125], ["O", 0.167, 0.268, 0.7369], ["Ti", 0.6488, 0.7582, 0.9158], ["O", 0.6251, 0.5313, 0.4413], ["O", 0.6374, 0.5922, 0.8325], ["Ti", 0.6823, 0.5967, 0.5602], ["O", 0.9992, 0.708, 0.3944]]}, "run_times": ["r²SCAN and HSE06 on the channel's crystal in our DFT code (8 atoms): 279 s on 16 vCPUs (AMD EPYC).", "melt, quench and vibrations of the glass with PET-MAD, 6 runs (105 atoms): 3,016 to 3,149 s each on 4 vCPUs (AMD EPYC).", "r²SCAN relaxation of the glass in our DFT code, 6 runs (105 atoms): 225 to 812 s each on 16 vCPUs (AMD EPYC, Intel Xeon).", "levels of the glass in our DFT code, once with HSE06 and twice with dielectric-dependent PBE0, 6 runs (105 atoms): 251 to 456 s each on 16 vCPUs (AMD EPYC, Intel Xeon).", "melt and quench of the insulator on the channel with PET-MAD, 10 runs (250 atoms): 1,207 to 1,949 s each on 16 vCPUs (AMD EPYC).", "r²SCAN relaxation of the stack in our DFT code, 10 runs (250 atoms): 204 to 811 s each on 16 vCPUs (AMD EPYC, Intel Xeon)."]}